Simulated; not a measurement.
{"formula": "Y2Ti2O7", "space_group": "Fd-3m", "property": "relaxed structure and ground state", "method": {"name": "r²SCAN+rVV10", "program": "dft", "in_general": "The crystal is relaxed with density functional theory in a plane-wave PAW code, using r²SCAN+rVV10, with spin. That is r²SCAN, a meta-GGA functional, with the nonlocal rVV10 term for dispersion forces. DFT starts from a learned potential's guess (PET-MAD or PET-OMat) where that lies near the starting structure, and from the starting structure too where the guess goes far. A few collinear magnetic orders are tried wherever a moment survives, and the relaxation keeps the starting symmetry unless such an order lowers it. All this is at 0 K, for perfectly ordered crystals, without zero-point energy, spin–orbit coupling or a Hubbard U."}, "structure": {"origin_choice": 2, "cell": {"a": 10.072}, "sites": [["Y", "16c", 0, 0, 0], ["Ti", "16d", 0.5, 0.5, 0.5], ["O", "8a", 0.125, 0.125, 0.125], ["O", "48f", 0.4202, 0.125, 0.125]], "relaxed_in": "r²SCAN+rVV10", "starting_structure": "a measured one from the Crystallography Open Database", "before_relaxation": {"space_group": "Fd-3m", "origin_choice": 2, "cell": {"a": 10.099}, "sites": [["Y", "16c", 0, 0, 0], ["Ti", "16d", 0.5, 0.5, 0.5], ["O", "8a", 0.125, 0.125, 0.125], ["O", "48f", 0.4247, 0.125, 0.125]]}}, "values": {"volume_Å3_per_atom": 11.61, "density_g_per_cm3": 5.01, "formation_energy_eV_per_atom": -3.709, "cohesive_energy_eV_per_atom": 7.21, "band_gap_eV": 3.3, "least_direct_gap_eV": 3.31, "magnetic_order": "none"}, "measured": ["Measured at 293 K: a = 10.099 Å (Chtoun et al., European Journal of Solid State and Inorganic Chemistry 34, 553, 1997; COD 4030878). The relaxed volume is 0.8% smaller. In the measured cell, the relaxed fractional coordinates put every atom within 0.05 Å of its measured place."], "notes_on_the_results": {"notes": ["Relaxed Y₂Ti₂O₇: space group Fd-3m, 22 atoms in the primitive cell, 11.61 Å³ per atom, 5.01 g/cm³", "Neighbours: Y has 8 O (2 at 2.18 and 6 at 2.47 Å, the nearest two 180° apart). Ti has 6 O at 1.95 Å [TiO₆ octahedron, angles 83 to 97°]. O1 has 4 Y at 2.18 Å. O2 has 2 Ti at 1.95 Å (131° apart) and 2 Y at 2.47 Å. The shortest Y–Y distance is 3.56 Å, Y–Ti 3.56 Å and Ti–Ti 3.56 Å.", "Formation energy: −3.709 eV per atom, from hcp Y (space group P6_3/mmc, ferromagnetic in r²SCAN+rVV10, unlike the real metal; the moments lower it by about 40 meV per atom), ω-Ti (space group P6/mmm, lower in r²SCAN+rVV10 than its usual form) and O₂ molecules.", "Magnetism: no moments survive from a start with parallel spins.", "Band gap (r²SCAN+rVV10): 3.30 eV, indirect, from X to Γ. The least direct gap is 3.31 eV, at Γ."]}, "run_times": {"this_calculation": ["r²SCAN+rVV10 single point, 2 runs (22 atoms): 14 s (6×6×6 k-mesh) and 36 s (4×4×4 k-mesh, spin-polarised) on 4 vCPUs (AMD EPYC).", "r²SCAN+rVV10 relaxation (22 atoms, 4×4×4 k-mesh, 5 steps): 39 s on 16 vCPUs (AMD EPYC).", "r²SCAN+rVV10 single point with band energies, 2 runs (22 atoms, 4×4×4 k-mesh): 15 s (bands at 5 k-points) and 17 s (bands at 20 k-points) on 4 vCPUs (Intel Xeon).", "Together these used 16 vCPU-minutes."]}}